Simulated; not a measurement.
{"formula": "Ce5Ta2O12", "space_group": "C2/m", "property": "orbital make-up of the electronic states", "method": {"name": "r²SCAN+U (U = 1 eV on Ce), with Löwdin's projections of the states", "program": "dft", "known_error": "We haven't tested it with a U on an f shell, and without a U another choice of orbitals often changes a share by 10 to 60% of itself, and typically moves a centre by 0.1 eV, or by 0.3 for an early metal's d and 0.7 for a metal's p."}, "notes": ["The DFT code projects the states on free atoms' orbitals, made orthogonal by Löwdin's method, and our own script averages over energy, so counts and shares are approximate.", "A shell's centre is the mean energy of the middle 80% of its filled states, over all its element's atoms, and its marks are the means around their 10% and 90% points. Its count includes its share of the bonds, so a formally empty shell has one too.", "What a shell has below the lowest energy that is counted, as in the 2s bands of N, O and F, is left out, so its count can be short.", "Energies are from the valence-band top, and states are counted down to −12 eV. A shell may have gaps between its marks, so its centre is a mean and needn't be a level. Weight in a distant band can pull a mark far out, and the centre too.", "The U lowers the filled states of the shell that it acts on and raises the empty ones, so these figures depend on its size.", "The shares of the highest filled and the lowest empty state are means over any states that are degenerate with them. Those within 0.3 eV can differ, since a flatter band nearby can outweigh that state.", "The rest of the states lies in shells that aren't named, such as most elements' outer s, or in no orbital, as between the atoms. Most metals' empty p shells aren't projected on, so their neighbours' counts and shares take in part of that weight.", "The d shell of Ce is wide enough to take in part of the neighbours' states, so its weight in the filled states can be too high.", "These states are calculated without spin–orbit coupling, which would split Ce 4f and Ta 5d.", "The remaining notes are on the crystal's structure and ground state.", "In our tests on UO₂, CeO₂ and CeF₃, the gap in r²SCAN+U was about 1 to 3 eV too narrow (against the measured gaps in Chen and Kaltsoyannis, J. Phys. Chem. C 126, 11426, 2022; Lukens et al., Chemical Science, 2023; and Itoh et al., Journal of Luminescence, 2009).", "r²SCAN+U can choose the wrong magnetic order, or give one to a crystal that really has none."], "caution": "The crystal's structure or ground state is in some doubt; see the notes after the results.", "structure": {"cell": {"a": 12.879, "b": 6.076, "c": 7.749, "beta": 107.39}, "sites": [["Ce", "2a", 0, 0, 0], ["Ce", "4i", 0.3074, 0, 0.1399], ["Ce", "4i", 0.3088, 0, 0.6708], ["Ta", "4h", 0, 0.2347, 0.5], ["O", "4i", -0.0007, 0, 0.3136], ["O", "4i", 0.4991, 0, 0.675], ["O", "8j", 0.1554, 0.2504, 0.0775], ["O", "8j", 0.1587, 0.2617, 0.5789]], "relaxed_in": "r²SCAN+U (U = 1 eV on Ce)", "starting_structure": "a calculated one from the Alexandria database"}, "values": {"filled_shells": {"Ce 5d": {"electrons_per_atom": 1.1, "centre_eV": -5.01, "lower_mark_eV": -6.8, "upper_mark_eV": -3.8}, "Ce 4f": {"electrons_per_atom": 1.2, "centre_eV": -0.54, "lower_mark_eV": -3.9, "upper_mark_eV": 0.0}, "Ta 5d": {"electrons_per_atom": 2.5, "centre_eV": -6.04, "lower_mark_eV": -7.4, "upper_mark_eV": -1.0}, "O 2p": {"electrons_per_atom": 4.8, "centre_eV": -4.82, "lower_mark_eV": -6.8, "upper_mark_eV": -3.5}}, "shares_within_0.3_eV_of_the_valence_band_top_percent": {"Ce 4f": 82, "Ta 5d": 11, "O 2p": 4, "Ce 5d": 1, "the rest": 1}, "shares_within_0.3_eV_of_the_conduction_band_bottom_percent": {"Ta 5d": 72, "O 2p": 16, "Ce 4f": 5, "Ce 5d": 5, "the rest": 3}, "shares_of_the_highest_filled_state_percent": {"Ce 4f": 88, "Ta 5d": 7, "O 2p": 4, "Ce 5d": 1, "the rest": 1}, "shares_of_the_lowest_empty_state_percent": {"Ta 5d": 73, "O 2p": 15, "Ce 5d": 6, "Ce 4f": 3, "the rest": 3}}, "ground_state": {"method": "r²SCAN+U", "program": "dft", "energy_above_hull_meV_per_atom": 44, "magnetic_order": "antiferromagnetic"}, "notes_on_the_results": {"notes": ["The remaining notes are on the crystal's structure and ground state.", "The electrons with a U may settle in several states, and this is the lowest that a search found in this cell."]}, "run_times": {"this_property": ["r²SCAN+U single point with density of states (38 atoms, 60 k-points, 320-point k-mesh for the density of states, spin-polarised): 11 min on 16 vCPUs (Intel Xeon)."]}}